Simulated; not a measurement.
{"formula": "Ba2LaBiO6", "space_group": "I4/m", "property": "refractive index and optical absorption", "method": {"name": "r²SCAN by independent particles, moved to HSE06's gap, without excitons, local fields, phonons or spin–orbit coupling", "program": "dft", "known_error": "In our tests on 54 crystals with direct gaps over 1.2 eV, it missed the refractive index measured below the gap by 3% on average, while Abbe numbers were about a quarter too high, and absorption near the edge was often only half the measured."}, "notes": ["If p, d or f levels of Bi form a band edge, spin–orbit coupling mixes them, which can brighten a weak or forbidden transition, though not one that parity forbids. r²SCAN misplaces the f levels of La, so the transitions from or to them are unreliable.", "The onsets share the error of HSE06's gap. In our tests on 150 semiconductors to which it gave 1 to 4 eV, HSE06 missed the measured gap by 0.3 eV on average, and was up to about 1 eV too narrow in ionic ones.", "Coordinates of k are in the reciprocal axes of the conventional cell.", "The remaining notes are on the crystal's structure and ground state.", "The gap in r²SCAN is typically 20 to 30% too narrow, by our tests."], "caution": "Some of these results are doubtful; see the notes after them.", "structure": {"cell": {"a": 6.188, "c": 8.9}, "sites": [["Ba", "4d", 0, 0.5, 0.25], ["La", "2a", 0, 0, 0], ["Bi", "2b", 0, 0, 0.5], ["O", "4e", 0, 0, 0.2633], ["O", "8h", 0.2104, 0.3202, 0]], "relaxed_in": "r²SCAN", "starting_structure": "a calculated one from the Open Quantum Materials Database"}, "values": {"refractive_index_at_long_wavelengths": 2.03, "electronic_permittivity": 4.14, "refractive_index_at_589_nm": 2.09, "refractive_index_at_589_nm_by_polarisation": {"across c": 2.08, "along c": 2.12}, "birefringence_at_long_wavelengths": 0.039, "birefringence_at_589_nm": 0.043, "abbe_number": 25, "onset_of_direct_absorption_at_1_per_μm_eV": 4.12, "onset_above_band_gap_eV": 0.58, "onset_of_direct_absorption_at_10_per_μm_eV": 4.34, "direct_absorption_at_589_nm_per_μm": 0, "efficiency_of_an_ideal_solar_cell_0.5_μm_thick_by_direct_absorption_percent": 0.0}, "ground_state": {"method": "r²SCAN", "program": "dft", "energy_above_hull_meV_per_atom": 0, "magnetic_order": "none"}, "notes_on_the_results": {"notes": ["Every transition is moved up by 1.00 eV, which makes the least direct gap 3.78 eV, as in HSE06. The band gap in HSE06 is 3.54 eV, and without phonons nothing is absorbed between the two.", "The transition across r²SCAN's least direct gap, at the zone-boundary point k = (0.5, 0.5, 0), is forbidden or nearly so: its Kane energy 2|p|²/m is under 0.01 eV. The first transition at that point whose mean Kane energy is 1 eV or more lies 0.70 eV higher.", "Direct absorption that is under 1 per μm, but can still matter in a thick piece, begins at the least direct gap of 3.78 eV.", "The polarisations' onsets lie close together: their spread, from where one reaches 1 per μm to where all do, is 0.03 eV.", "Up to 11 eV, the mean ε₂, smoothed by 0.1 eV, has peaks of 4.1 at 4.9 eV and 8.1 at 7.9 eV.", "Spin–orbit coupling, which is left out, widens the least direct gap by 0.05 eV, and may move the onsets by as much."]}, "run_times": {"this_property": ["HSE06 single point with band energies (10 atoms, 4×4×4 k-mesh, bands at 3 k-points): 15 s on 16 vCPUs (AMD EPYC).", "r²SCAN single point with independent-particle optics (10 atoms, 5×5×5 k-mesh, 98 bands, k·p interpolation between the k-points): 35 s on 4 vCPUs (AMD EPYC).", "r²SCAN single point with independent-particle optics (10 atoms, 5×5×5 k-mesh, 1 k-point for the optics, 40 empty bands): 12 s on 4 vCPUs (AMD EPYC).", "Together these used 7.1 vCPU-minutes."]}}